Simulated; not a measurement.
{"formula": "YAgAs2", "space_group": "I4/mmm", "property": "electric field gradients and quadrupole couplings", "method": {"name": "r²SCAN", "program": "dft", "known_error": "In our tests on 74 crystals, 83 quadrupole couplings of various elements lay typically 10% from the measured ones, and within 25% four times in five, though small ones can be far off."}, "notes": ["The gradients are for atoms at rest. Vzz is the tensor's principal value of largest size. A coupling is the size of eQVzz/h, for the isotope's tabulated quadrupole moment Q (Stone, IAEA, INDC(NDS)-0833, 2021). A site's number counts its element's sites in the structure's order."], "caution": "Some of these results are doubtful; see the notes after them.", "structure": {"cell": {"a": 3.948, "c": 21.104}, "sites": [["Y", "4e", 0, 0, 0.1121], ["Ag", "4d", 0, 0.5, 0.25], ["As", "4c", 0, 0.5, 0], ["As", "4e", 0, 0, 0.3422]], "relaxed_in": "r²SCAN", "starting_structure": "a calculated one from the Alexandria database"}, "values": {"sites": {"Y": {"Vzz_1e21_V_per_m2": 4.07, "asymmetry": 0.0}, "Ag": {"Vzz_1e21_V_per_m2": 0.49, "asymmetry": 0.0}, "As1": {"Vzz_1e21_V_per_m2": -31.2, "asymmetry": 0.26, "Vzz_axis": "along c", "isotope": "75As", "quadrupole_coupling_size_MHz": 235, "highest_NQR_line_MHz": 119}, "As2": {"Vzz_1e21_V_per_m2": 11.3, "asymmetry": 0.0, "Vzz_axis": "along c", "isotope": "75As", "quadrupole_coupling_size_MHz": 85.0, "highest_NQR_line_MHz": 42.5}}}, "ground_state": {"method": "r²SCAN", "program": "dft", "energy_above_hull_meV_per_atom": 65, "magnetic_order": "none"}, "notes_on_the_results": {"notes": ["By Löwdin's projections, As1's p orbital along the axis of Vzz holds 1.47 electrons, and the two across it 1.01 each on average; As2's p orbital along the axis of Vzz holds 1.31 electrons, and the two across it 1.39 each on average. These counts move charge from anions to cations, so they compare only between sites with like neighbours, and to about 0.03 electron. In our tests such counts followed large changes of a gradient, but not always those of about 10%.", "At Y and Ag, a coarser mesh of k-points may change the gradient by up to a quarter, or by 0.04 × 10²¹ V/m² where it is small.", "The remaining notes are on the crystal's structure and ground state.", "Another structure of this formula, one built by analogy with a form of SmAgAs₂, in space group Pnma, lies 21 meV per atom below the crystal."]}, "run_times": {"this_property": ["r²SCAN single point with electric field gradients (8 atoms, 2,700 k-points): 17 s on 16 vCPUs (Intel Xeon).", "r²SCAN single point with electric field gradients (8 atoms, 1,152 k-points): 34 s on 4 vCPUs (Intel Xeon).", "r²SCAN single point (8 atoms, 675 k-points): 24 s on 4 vCPUs (Intel Xeon).", "Together these used 8.4 vCPU-minutes."]}}